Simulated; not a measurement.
{"film": "amorphous In–Ga–Zn oxide (In:Ga:Zn = 4:1:1)", "defect": "an oxygen vacancy", "method": "Plane-wave PAW DFT in VASP 6.6.1, with the potentials In_d, Ga_d_GW, Zn, O and H, at 450 eV, in a periodic amorphous cell of about 72 metal atoms, made self-consistent at the one k-point (¼, ¼, ¼). Each run begins with a rough one in PBEsol, which in a charged cell gives a BRMIX warning, as it starts from neutral atoms. Every run is a single point at a structure that r²SCAN relaxed in our DFT code, in a cell that a learned potential had quenched. A defect's structure is a minimum from a search about one site. It needn't be the lowest there, nor its charge the stable one. The cell has one defect for about 100 O, and a uniform background cancels any charge. Its O are matched to the perfect film's by the least movement, which also names any vacant site, and a distance from the defect is from the nearest of that site and its H. r²SCAN and LAK are meta-GGAs, and HSE06 is a screened hybrid. A hyperfine coupling, as ESR or ENDOR sees it, is between the cell's one unpaired electron and a nucleus, with the atoms at rest, scalar relativity and no spin–orbit coupling. It has an isotropic (Fermi contact) part and a dipolar one, and its principal values include both. The core's polarisation is included for O, and left out for the metals. The nuclear g-factors are 5.586 for ¹H, −0.758 for ¹⁷O, 1.231 for ¹¹⁵In, 1.344 for ⁶⁹Ga and 0.350 for ⁶⁷Zn, from PySCF's table. An atom's spin is that within its own sphere, so the atoms' spins add up to less than one, and H's small sphere holds only about 37% of a neutral H atom's. The spread is the share of the atoms over which the spin lies, by the participation ratio of their spins' sizes. The pattern's standard deviation is that in field of all the ESR lines together, resolved splittings included, from the couplings of all the cell's In, Ga and H, taken as those isotopes, over all directions, at a g of 2 and in a much greater field. It isn't one line's width, and where one nucleus gives most of it, ESR may see separate lines. In, Ga and Zn count as bonded to O within 2.65, 2.35 and 2.5 Å, and to H within 2.45, 2.2 and 2.25, and H to O within 1.3.", "film's_making": "The film is modelled by 7 cubic, periodic and stoichiometric cells of 174 atoms, with no surface and no hydrogen of their own. A learned potential cooled each from a melt, at 10 K/ps from 1,900 to 700 K, at no pressure. 1 more of this film's cells was dropped for beginning to crystallise. r²SCAN relaxed the cells to zero pressure, though a cube keeps a shear stress of about 1 GPa, and aged them: it put a vacancy (neutral, and +2) or a proton at each O, or a hydride beside each metal atom, relaxed, undid that and relaxed again, and kept any form that was over 0.04 eV lower with no O–O or metal–metal bond. A wider search can still find lower ones. A sputtered or ALD film isn't made so, and its structure may differ.", "known_errors": "Such a form is almost never the stable one, and many sites have none. Of about 2,100, 99% lay over the mean of the two neighbouring charges in HSE06, and a neutral H atom by 1.7 to 3.2 eV. In eight small radicals in r²SCAN, each element's largest principal values were on average within 3% of those of PySCF with all electrons. In another, whose spin lies in a p orbital of O, r²SCAN's isotropic part there was 50% too large, and HSE06's 4%. At a Zn with spin in its d shell, the core's term that is left out can exceed the isotropic coupling. In six defects' cells in r²SCAN, four k-points moved the largest isotropic coupling by at most 3%, though in three the gap closed, so a larger cell, which wasn't tried, might not hold the electron so. LAK's and HSE06's values are at r²SCAN's structure, and would differ at their own. No second code has repeated a film.", "lab_check": "Against the largest principal values at ten nuclei, of interstitial Zn in ZnSe, H in CaF₂, muonium in MgO and the radicals ZnH, GaO and InO, HSE06's median miss was 5%, with eight within 30%, which passes our bars of 15% and three quarters. r²SCAN's was 5%, and LAK's 6%. But the only Ga and In among them, in GaO and InO, were 46 and 68% too small in HSE06, 30 and 44% in r²SCAN, and 10 and 12% in LAK. We found no measured coupling of a vacancy, or in a film.", "series": "Hyperfine couplings: oxygen vacancies in amorphous In–Ga–Zn oxide (In:Ga:Zn = 4:1:1)", "cell": {"name": "cell 1, site 126, from a later search", "atoms_with_no_defect": "In48 Ga12 Zn12 O102", "side_Å": 13.16, "film's_density_g/cm³": 6.37}, "charge": "+1", "metals_about_the_vacant_site_in_the_perfect_film": "InGaZn2", "atoms_within_4_Å_of_the_defect_or_described_below,_by_their_numbers_in_this_cell,_xyz_in_Å": "the vacant site: 0.00 0.00 0.00; Ga 59: -1.40 0.73 0.60; Zn 65: 0.65 1.78 -1.36; In 27: 1.29 -1.83 0.73; Zn 70: -1.56 -0.55 -1.84; O 147: -1.00 2.40 -0.04; O 91: -0.77 1.04 -2.41; O 113: -2.79 -0.16 -0.25; O 109: 1.82 -1.99 -1.31; O 140: 2.80 -0.40 1.11; O 157: -1.77 0.82 2.35; O 77: -1.02 -2.39 -1.82; O 74: 1.99 2.44 0.69; O 79: 2.41 1.12 -1.95; Zn 63: -0.77 -0.64 3.14; O 104: 0.85 -1.58 3.03; Zn 60: 0.69 -2.11 -2.92; O 101: 0.14 -3.57 0.96; In 24: 3.55 1.04 -0.17; O 141: -2.58 -2.39 1.40; In 31: -1.66 -3.60 0.00; In 30: -3.51 0.60 3.49; In 9: -0.24 1.03 -4.39", "about_this_form": ["In r²SCAN this form's highest filled level lies over the conduction edge or within 0.6 eV of it, so in a larger cell the band may take its electrons."], "electrons": "one more than O²⁻, OH⁻, H⁻ and H₂ need", "spin's_spread": {"r²SCAN": 0.054, "LAK": 0.053, "HSE06": 0.046}, "atom_with_the_most_spin_in_its_sphere": {"r²SCAN": "Ga 59", "LAK": "Ga 59", "HSE06": "Ga 59"}, "nuclei,_which_are_any_H_and_the_atoms_with_the_most_spin_or_contact_density": [{"nucleus": "⁶⁹Ga of atom 59", "neighbours": "O at 1.80, 1.84 and 1.85 Å; nearest metal Zn at 2.76 Å", "from_the_defect_Å": 1.69, "in_the_perfect_film": "O at 1.79, 1.83, 1.84 and 1.87 Å; nearest metal Zn at 2.70 Å", "moved_from_there_Å": 0.19, "spin_in_s,_p_and_d": {"r²SCAN": "0.068 0.081 0.011", "LAK": "0.069 0.081 0.010", "HSE06": "0.070 0.084 0.013"}, "isotropic_coupling_MHz": {"r²SCAN": 1303, "LAK": 1332, "HSE06": 1318}, "principal_values_MHz": {"r²SCAN": [1247, 1248, 1413], "LAK": [1272, 1272, 1453], "HSE06": [1260, 1261, 1434]}}, {"nucleus": "¹⁷O of atom 147", "neighbours_(and_how_many_O_each_metal_has)": "Ga at 1.84 Å (3 O), Zn at 2.00 Å (4 O), Zn at 2.03 Å (4 O), Zn at 2.20 Å (4 O)", "from_the_defect_Å": 2.6, "in_the_perfect_film": "Ga at 1.83 Å (4 O), Zn at 1.94 Å (4 O), Zn at 2.01 Å (4 O), Zn at 2.19 Å (4 O)", "moved_from_there_Å": 1.03, "spin_in_s,_p_and_d": {"r²SCAN": "0.006 0.046 0.000", "LAK": "0.005 0.050 0.000", "HSE06": "0.006 0.045 0.000"}, "isotropic_coupling_MHz": {"r²SCAN": -50.0, "LAK": -50.5, "HSE06": -50.3}, "principal_values_MHz": {"r²SCAN": [-40.6, -40.7, -68.6], "LAK": [-41.1, -41.3, -69.1], "HSE06": [-40.8, -41.1, -69.2]}}, {"nucleus": "¹⁷O of atom 113", "neighbours_(and_how_many_O_each_metal_has)": "Ga at 1.85 Å (3 O), Zn at 2.04 Å (4 O), Ga at 2.09 Å (5 O), In at 2.21 Å (5 O)", "from_the_defect_Å": 2.8, "in_the_perfect_film": "Ga at 1.87 Å (4 O), Ga at 1.98 Å (5 O), Zn at 2.04 Å (5 O), In at 2.23 Å (5 O)", "moved_from_there_Å": 0.15, "spin_in_s,_p_and_d": {"r²SCAN": "0.005 0.043 0.000", "LAK": "0.005 0.046 0.000", "HSE06": "0.005 0.043 0.000"}, "isotropic_coupling_MHz": {"r²SCAN": -44.7, "LAK": -46.2, "HSE06": -46.7}, "principal_values_MHz": {"r²SCAN": [-35.6, -35.7, -62.7], "LAK": [-37.2, -37.3, -64.0], "HSE06": [-37.4, -37.7, -65.2]}}, {"nucleus": "¹¹⁵In of atom 27", "neighbours": "O at 2.10, 2.11, 2.11, 2.20 and 2.35 Å; nearest metal In at 3.08 Å", "from_the_defect_Å": 2.36, "in_the_perfect_film": "O at 2.06, 2.11, 2.13, 2.19, 2.32 and 2.44 Å; nearest metal In at 3.16 Å", "moved_from_there_Å": 0.22, "spin_in_s,_p_and_d": {"r²SCAN": "0.014 0.017 0.007", "LAK": "0.013 0.018 0.008", "HSE06": "0.016 0.019 0.007"}, "isotropic_coupling_MHz": {"r²SCAN": 418, "LAK": 339, "HSE06": 433}, "principal_values_MHz": {"r²SCAN": [394, 395, 464], "LAK": [313, 315, 390], "HSE06": [407, 408, 485]}}, {"nucleus": "¹¹⁵In of atom 30", "neighbours": "O at 2.07, 2.09, 2.10, 2.19, 2.27 and 2.52 Å; nearest metal Zn at 3.03 Å", "from_the_defect_Å": 4.99, "in_the_perfect_film": "O at 2.06, 2.07, 2.10, 2.18, 2.29 and 2.54 Å; nearest metal Zn at 3.07 Å", "moved_from_there_Å": 0.03, "spin_in_s,_p_and_d": {"r²SCAN": "0.005 0.003 0.001", "LAK": "0.005 0.003 0.001", "HSE06": "0.005 0.003 0.001"}, "isotropic_coupling_MHz": {"r²SCAN": 156, "LAK": 130, "HSE06": 143}, "principal_values_MHz": {"r²SCAN": [152, 152, 163], "LAK": [126, 126, 137], "HSE06": [139, 139, 150]}}, {"nucleus": "¹¹⁵In of atom 9", "neighbours": "O at 2.04, 2.05, 2.05 and 2.09 Å; nearest metal Zn at 3.24 Å", "from_the_defect_Å": 4.51, "in_the_perfect_film": "O at 2.03, 2.05, 2.08 and 2.08 Å; nearest metal Zn at 3.25 Å", "moved_from_there_Å": 0.11, "spin_in_s,_p_and_d": {"r²SCAN": "0.002 0.001 0.000", "LAK": "0.001 0.001 0.000", "HSE06": "0.002 0.001 0.000"}, "isotropic_coupling_MHz": {"r²SCAN": 53.0, "LAK": 41.6, "HSE06": 46.5}, "principal_values_MHz": {"r²SCAN": [51.6, 51.8, 55.7], "LAK": [40.1, 40.3, 44.4], "HSE06": [45.1, 45.3, 49.2]}}], "ESR_pattern's_standard_deviation_mT": {"whole": {"r²SCAN": 70.6, "LAK": 65.8, "HSE06": 71.3}, "without_the_nucleus_that_adds_most": {"r²SCAN": 47.6, "LAK": 38.5, "HSE06": 48.0}}, "run_times": ["r²SCAN single point with spin, and hyperfine couplings, in VASP (173 atoms): 2,018 s on 16 vCPUs (Intel Xeon).", "LAK single point with spin, and hyperfine couplings, in VASP (173 atoms): 2,272 s on 16 vCPUs (AMD EPYC).", "HSE06 single point with spin, and hyperfine couplings, in VASP (173 atoms): 3,871 s on 32 vCPUs (AMD EPYC)."]}